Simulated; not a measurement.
{"formula": "HfMnAs2", "space_group": "P-3m1", "property": "relaxed structure and formation energy", "method": {"name": "r²SCAN", "program": "dft", "known_error": "On magnetic metals in our tests, it missed measured formation enthalpies by 0.08 eV per atom and volumes by 2% on average. Its competing phases and elements may have used any of our builds. Put on one zero, their energies agreed within 0.13 meV per atom in nine of ten, but about one magnetic run in fifty ended in another state."}, "notes": ["A learned potential took the relaxation's first steps, and DFT finished it. No distortion of lower symmetry was looked for, except any that an order of spins or orbitals brings, so the crystal may be unstable against one.", "The values with spin–orbit coupling rest on a further run, with no atom moved and the spins started along c. All the others leave it out.", "The hull is built from a list of measured and predicted phases of these elements, in the same method. Most of those were relaxed by a learned potential and then loosely by DFT, which in a few left the potential's cell as it was.", "In our tests the cohesive energies of 22 transition metals missed by 0.4 eV per atom on average, and a compound carries its elements' errors in proportion.", "The states at the Fermi level are averaged over about 0.1 eV.", "A label such as As1 counts that element's sites, in the structure's order.", "r²SCAN can give a metal moments that are too large, or that the real one lacks, and can choose the wrong order."], "values": {"formation_energy_eV_per_atom": -0.802, "energy_above_hull_meV_per_atom": 31, "cohesive_energy_eV_per_atom": 4.64, "band_gap_eV": 0.0, "states_at_fermi_level_per_eV_per_atom": 0.27, "unenhanced_sommerfeld_coefficient_mJ_per_K2_per_mol_of_atoms": 0.64, "density_g_per_cm3": 8.38, "volume_Å3_per_atom": 18.99, "magnetic_order": "ferromagnetic", "kind_of_order_is_decided_in_this_method": true, "net_moment_μB_per_formula_unit": 4.12, "formation_energy_with_spin_orbit_eV_per_atom": -0.801, "band_gap_with_spin_orbit_eV": 0.0, "states_at_fermi_level_with_spin_orbit_per_eV_per_atom": 0.28, "dimensions_of_bonding": 3, "is_polar": false, "nearest_neighbours_Å": {"Mn–As": 2.63, "Hf–As": 2.68}, "neighbours": {"Hf": "6 As (3 at 2.68 and 3 at 2.72 Å), 1 Mn at 3.16 Å and 9 Hf (6 at 3.76 and 3 at 3.82 Å) [HfAs₆ octahedron]", "Mn": "6 As (3 at 2.63 and 3 at 2.65 Å) and 1 Hf at 3.16 Å [MnAs₆ octahedron]", "As1": "6 Hf at 2.68 Å", "As2": "6 Mn at 2.63 Å", "As3": "3 Mn at 2.65 Å and 3 Hf at 2.72 Å"}, "shortest_distances_of_other_pairs_Å": {"Mn–Mn": 3.68}, "lowest_mixture_of_other_formulas": [{"formula": "HfAs", "space_group": "P6_3/mmc", "share_of_atoms": 0.5, "formation_energy_eV_per_atom": -1.151, "structure_is_from": "the Materials Project"}, {"formula": "MnAs", "space_group": "P6_3/mmc", "share_of_atoms": 0.5, "formation_energy_eV_per_atom": -0.446, "structure_is_from": "the Materials Project"}], "energy_above_that_mixture_meV_per_atom": -4}, "structure": {"cell": {"a": 3.758, "c": 12.424}, "sites": [["Hf", "2d", "1/3", "2/3", 0.1263], ["Mn", "2d", "1/3", "2/3", 0.3806], ["As", "1a", 0, 0, 0], ["As", "1b", 0, 0, 0.5], ["As", "2d", "1/3", "2/3", 0.7417]], "relaxed_in": "r²SCAN", "before_relaxation": {"source": "a calculated one from the Open Quantum Materials Database", "space_group": "P-3m1", "cell": {"a": 3.739, "c": 12.227}, "sites": [["Hf", "2d", "1/3", "2/3", 0.1298], ["Mn", "2d", "1/3", "2/3", 0.3831], ["As", "1a", 0, 0, 0], ["As", "1b", 0, 0, 0.5], ["As", "2d", "1/3", "2/3", 0.7334]]}}, "notes_on_the_results": {"notes": ["Through its 6 As, Hf shares a face with 1 Mn, edges with 9 Hf, and corners with 3 Hf (Hf–As–Hf 180°) and 6 Mn. Through its 6 As, Mn shares a face with 1 Hf, edges with 9 Mn, and corners with 6 Hf and 3 Mn (Mn–As–Mn 180°).", "The formation energy is relative to hcp Hf, antiferromagnetic δ-Mn (lower in r²SCAN than its usual form) and black As (not its usual form).", "The crystal lies 31 meV per atom above another structure of this formula, one from our own calculations in space group P-3m1 too but with its atoms arranged differently. That structure has a formation energy of −0.834 eV per atom and 19.1 Å³ per atom, and is listed with 4 atoms in its primitive cell. On its own mesh of k-points, that structure's gap is zero in r²SCAN (a full calculation may find another magnetic order, and a gap that differs by about 1 eV).", "Its electrons could fill whole bands, but these overlap the next by at least 1.57 eV."]}, "run_times": {"relaxation_and_ground_state": ["The learned potential PET-OMat, first guess at the structure, which DFT may not use (8 atoms): 12 s on 4 vCPUs (AMD EPYC).", "r²SCAN single point, 5 runs (8 atoms, spin-polarised): from 9 s (72 k-points) to 17 s (225 k-points, light settings) on 4 vCPUs (AMD EPYC), summing to 71 s.", "r²SCAN single point, 11 runs (spin-polarised): from 10 s (16 atoms, 144 k-points, light settings) to 63 s (16 atoms, 384 k-points) on 16 vCPUs (AMD EPYC), summing to 4.1 min.", "r²SCAN relaxation, 3 runs (spin-polarised, 6 steps): from 15 s (8 atoms, 300 k-points) to 26 s (16 atoms, 120 k-points) on 16 vCPUs (AMD EPYC), summing to 64 s.", "r²SCAN single point with band energies (8 atoms, 768 k-points, bands at 184 k-points, spin-polarised): 22 s on 16 vCPUs (AMD EPYC).", "r²SCAN single point with density of states (8 atoms, 144 k-points, 1,152-point k-mesh for the density of states, spin-polarised): 13 s on 16 vCPUs (AMD EPYC).", "r²SCAN+SOC single point with density of states (8 atoms, 144 k-points, 1,152-point k-mesh for the density of states): 33 s on 16 vCPUs (AMD EPYC).", "Together these used 1.8 vCPU-hours."]}}